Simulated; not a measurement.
{"formula": "MgTaNbO6", "space_group": "P2_12_12", "property": "spin–orbit splittings at the band edges", "method": {"name": "r²SCAN with spin–orbit coupling", "program": "dft", "known_error": "In our tests on 11 semiconductors with no atom heavier than tellurium, r²SCAN's split-off energies were typically 5% under the measured ones (in Carrier and Wei, arXiv:cond-mat/0403409), while its gaps are usually too narrow, and its spin splittings have had only one test against measurement (Sakano et al., arXiv:1205.3005)."}, "notes": ["The bands, and so the gap, were made self-consistent with spin–orbit coupling, with no atom moved.", "The remaining notes are on the crystal's structure and ground state.", "In a wide-gap oxide of Ti, V, Nb, Ta, Mo or W, the gap in r²SCAN is typically 0 to 15% below the measured edge of absorption, by our tests."], "values": {"r²SCAN_gap_without_the_coupling_eV": 4.21, "r²SCAN_gap_with_the_coupling_eV": 4.2, "valence_top_at": "Γ", "conduction_bottom_at": "Γ", "valence_spin_splitting_meV": 0, "valence_spin_splitting_coefficient_α_eV_Å": "under 0.05", "conduction_spin_splitting_meV": 0, "conduction_spin_splitting_coefficient_α_eV_Å": "under 0.05"}, "structure": {"cell": {"a": 5.034, "b": 14.202, "c": 5.715}, "sites": [["Mg", "2a", 0, 0, 0.0812], ["Mg", "2b", 0, 0.5, 0.5927], ["Ta", "4c", 0.0051, 0.3394, 0.0721], ["Nb", "4c", 0.005, 0.1588, 0.5659], ["O", "4c", 0.1593, 0.079, 0.3634], ["O", "4c", 0.1599, 0.4204, 0.8675], ["O", "4c", 0.1664, 0.7436, 0.375], ["O", "4c", 0.1712, 0.755, 0.8758], ["O", "4c", 0.1785, 0.0959, 0.8529], ["O", "4c", 0.1787, 0.4039, 0.3568]], "relaxed_in": "r²SCAN", "starting_structure": "a guess, made by putting other elements into another crystal's structure, and relaxing or resizing it with learned potentials"}, "ground_state": {"method": "r²SCAN", "program": "dft", "energy_above_hull_meV_per_atom": 0, "magnetic_order": "none"}, "notes_on_the_results": {"notes": ["Without the coupling, neither edge is a threefold level that lies clear of the other bands, so no split-off energy is given.", "Spins at the valence edge: the band's two branches lie within 1 meV of each other. Near Γ they have no splitting that is linear in k, or one with a coefficient under 0.05 eV Å. The fit gives about 0.016, which is too small to be resolved here.", "Spins at the conduction edge: the band's two branches lie within 1 meV of each other. Near Γ they have no splitting that is linear in k, or one with a coefficient under 0.05 eV Å. The fit gives about 0.014, which is too small to be resolved here."]}, "run_times": {"this_property": ["r²SCAN+SOC single point with band energies (36 atoms, 24 k-points, with a search for the band edges over many further k-points): 2.6 min on 16 vCPUs (AMD EPYC)."]}}